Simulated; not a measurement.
{"formula": "BaMnSn2F8", "space_group": "P-1", "property": "effective masses", "method": {"name": "r²SCAN+U+rVV10 without spin–orbit coupling or phonons, as the bare bands' conductivity masses, averaged over each edge's carriers at 300 K", "program": "The DFT code and BoltzTraP2 26.3.1"}, "notes": ["By the lengths of its bonds it only just counts as layered, so the mass within its layers needn't be that of separate sheets.", "A carrier's mass is the harmonic mean over directions.", "The distance to the next band is the least at one k-point, among the states within 0.1 eV of the edge.", "The moments are held in their order, which a real crystal may have lost at 300 K. Another order, even of nearly the same energy, can halve or double a heavy mass.", "Values are capped at 50 mₑ. A heavier mass is only rough, and the interpolation's noise can make it far too light.", "These masses can depend strongly on the U, and with the same U two codes differed by a quarter in one of our tests. Real carriers in such a crystal may hop as small polarons, which are left out.", "The remaining notes are on the crystal's structure and ground state.", "In our tests on five chlorides and bromides, the gap in r²SCAN with a U was up to 1.5 eV too narrow. We have tested no fluoride, whose gap may be several eV too narrow.", "r²SCAN+U+rVV10 can choose the wrong magnetic order, or give one to a crystal that really has none."], "caution": "Some of these results are doubtful; see the notes after them.", "values": {"electron_mass_mₑ": 1.0, "electron_masses_by_direction_mₑ": {"at 3° from c": 0.57, "at 2° from the normal to the bc plane": 1.5, "at 3° from b": 2.2}, "electron_mass_within_layers_mₑ": 0.82, "electron_density_of_states_mass_mₑ": 1.4, "effective_density_of_conduction_states_at_300_K_per_cm3": 4e+19, "distance_to_the_next_conduction_band_of_its_spin_eV": 0.06, "hole_mass_mₑ": 18, "hole_masses_by_direction_mₑ": {"at 6° from [110]": 7.5, "at 22° from [1−10]": 38, "at 5° from the normal to the ab plane": "over 50"}, "hole_mass_within_layers_mₑ": 30, "hole_density_of_states_mass_mₑ": 13, "effective_density_of_valence_states_at_300_K_per_cm3": 1.1e+21, "distance_to_the_next_valence_band_of_its_spin_eV": 0.18}, "structure": {"cell": {"a": 4.481, "b": 5.955, "c": 7.242, "alpha": 91.13, "beta": 105.02, "gamma": 87.89}, "sites": [["Ba", "1a", 0, 0, 0], ["Mn", "1b", 0, 0, 0.5], ["Sn", "2i", 0.388, 0.4416, 0.7176], ["F", "2i", 0.0446, 0.7141, 0.2899], ["F", "2i", -0.0284, 0.7516, 0.6881], ["F", "2i", 0.4418, 0.0695, 0.6757], ["F", "2i", 0.5085, 0.7145, 0.0038]], "relaxed_in": "r²SCAN+U+rVV10 (U = 1.7 eV on Mn)", "starting_structure": "a calculated one from the Alexandria database"}, "ground_state": {"method": "r²SCAN+U+rVV10", "program": "dft", "energy_above_hull_meV_per_atom": 76, "magnetic_order": "antiferromagnetic"}, "notes_on_the_results": {"notes": ["Holes: 7.51 mₑ at 6° from [110], 37.6 at 22° from [1−10] and 110 at 5° from the normal to the ab plane, with a harmonic mean of 17.7. Within the layers the mass runs from 17.2 mₑ at 5° from a to 110 at 5° from the normal to the ab plane, with a harmonic mean of 29.6, or 25.5 with the heavier counted as 50. Their density-of-states mass, with all bands and valleys, is 12.5 mₑ. At the edge's own wavevector, the next band of its spin lies 0.57 eV lower. Among the states within 0.1 eV of the edge, that vertical distance falls to about 0.18 eV.", "The magnetic cell is twice as large as the crystal's primitive cell. That folds the bands, so the next band can be the same one, brought from another wavevector.", "The remaining notes are on the crystal's structure and ground state.", "The crystal's relaxation moved far from the starting structure."], "on_the_method": {"known_error": "We have no test on magnets or on bands as narrow as its holes', whose masses depend strongly on the functional and the U, and whose real carriers often hop as small polarons."}}, "run_times": {"this_property": ["r²SCAN+U+rVV10 single point with band energies, 5 runs (24 atoms, 5×5×5 k-mesh, spin-polarised): from 50 s (bands at 92 k-points) to 95 s (bands at 320 k-points) on 16 vCPUs (AMD EPYC), summing to 5.9 min.", "BoltzTraP2, band interpolation and Boltzmann transport (24 atoms, 10 bands, 619 irreducible k-points): 10 s on 4 vCPUs (AMD EPYC).", "Together these used 95 vCPU-minutes."]}}